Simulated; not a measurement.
{"formula": "CaO", "space_group": "Fm-3m", "property": "core-level binding energy in X-ray photoemission", "of": {"line": "Ca 2p3/2"}, "method": {"name": "HSE06 without the valence electrons' spin–orbit coupling, with a core electron taken out of one atom in a supercell of 32 atoms, and the valence electrons relaxed (ΔSCF)", "program": "dft", "known_error": "In our tests without moments, this calculation in HSE06 missed 25 measured lines of B to Ti by 0.45 eV on average, mostly on the low side."}, "notes": ["The hole leaves the supercell charged. The DFT code adds 0.78 eV for its periodic images, with the electrons' permittivity of 3.5 that it gives in r²SCAN.", "Counted from the valence band's top, an energy tells as much of that top as of the atom's charge, and a spectrum that is counted from the Fermi level would lie higher.", "The energies are the calculation's own, with no measured line to set their scale. In the supercell, the DFT code's search for a lower state of the electrons was off. Satellites, vibrations and surfaces are left out.", "The remaining notes are on the crystal's structure and ground state.", "The gap in r²SCAN is typically 20 to 30% too narrow, by our tests."], "values": {"binding_energy_from_the_valence_band_top_eV": 342.27, "counted_from": "the valence band's top"}, "structure": {"cell": {"a": 4.795}, "sites": [["Ca", "4a", 0, 0, 0], ["O", "4b", 0.5, 0.5, 0.5]], "relaxed_in": "r²SCAN", "starting_structure": "a measured one from the Crystallography Open Database"}, "ground_state": {"method": "r²SCAN", "program": "dft", "energy_above_hull_meV_per_atom": 0, "magnetic_order": "none"}, "notes_on_the_results": {"notes": ["The same calculation in plain r²SCAN gives 345.48 eV. Part of that difference is the core's own, and alike in all of the element's crystals."]}, "run_times": {"this_property": ["HSE06 single point (2 atoms, 128 k-points): 4 s on 16 vCPUs (AMD EPYC).", "r²SCAN DFPT permittivity and Born charges with their ground state (2 atoms, 7×7×7 k-mesh, 7×7×7 k-mesh for the density and further k-points of its own for the field's response): 4 s on 4 vCPUs (AMD EPYC).", "pydefect, image-charge correction: 1 s on 4 vCPUs (Intel Xeon).", "HSE06 ΔSCF core-level binding energy from a ground state and a spin-polarised core-hole run (32 atoms, 2×2×2 k-mesh): 85 s on 16 vCPUs (AMD EPYC).", "r²SCAN single point (2 atoms, 128 k-points): 7 s on 4 vCPUs (Intel Xeon).", "r²SCAN ΔSCF core-level binding energy from a ground state and a spin-polarised core-hole run (32 atoms, 2×2×2 k-mesh): 8 s on 16 vCPUs (AMD EPYC).", "Together these used 27 vCPU-minutes."]}}